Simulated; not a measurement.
{"material": "amorphous Ga₀.₆Be₀.₄O₀.₇₉N₀.₃₄ on GaN", "family": "amorphous insulators on GaN and silicon carbide", "design": {"channel": "GaN", "host": "Ga", "guest": "Be", "share": 0.4, "nitrogen": 0.3}, "what": "one periodic stack of amorphous Ga₀.₆Be₀.₄O₀.₇₉N₀.₃₄ and GaN(0001), with two interfaces", "formula": "Be28Ga162H18N146O61", "method": "Quenched from the melt with the learned potential PET-MAD, and partly relaxed in r²SCAN with the channel's inner planes held. The barriers use this stack's line-up, HSE06 edges for the channel, and dielectric-dependent PBE0 edges for the vibrating glass. The channel is two mirrored halves, whose backs are capped with hydrogen and face each other across a gap.", "check_against_measurements": {"summary": "Barriers for holes were compared with 18 photoemission values from three groups, mostly of simple oxides on GaN. A change of insulator within one group's values was 0.63 eV off, against 1.03 eV for predicting no change, but among the metal oxides alone it was hardly better than predicting no change. Barriers for electrons failed the same check (1.6 eV off, no better than no change), and oxynitrides, the interface's own dipole and the other properties are unchecked.", "properties": {"barrier for holes": {"bar": "missed, with an error in a change of 0.63 eV, where 0.5 was allowed and predicting no change gives 1.03", "least_change_taken_as_resolved": "0.65 eV"}}, "failed": {"barrier for electrons": "an error in a change of 1.63 eV, against a bar of 0.50 and 1.60 for predicting no change"}}, "known_limit": "Against 12 measured cases on GaN and SiC, ten of this method's conduction edges were within about 0.8 eV, as often high as low. MgO's was about 3 eV too low, and that of an oxide of Al and Ti 1.5 eV too high. So a change in the barrier for electrons between insulators was no better than predicting none.", "caveats": ["By our own rule, a cell is partly crystallised if its cations' strongest Bragg peak is over half a perfect crystal's. Glassy ones have 0.15 to 0.4 of it, and some lie between.", "The hybrid's gaps of these glasses can miss those of real films by about 2 eV either way. Silica's is 9.9 eV against a measured 8.9 (Afanas'ev and Stesmans, 2000), and MgO's barriers on GaN are 2.3 eV for holes and 0.1 for electrons, against a measured 1.2 and 2.8 (Supardan and colleagues, 2019)."], "against_photoemission": "This very pair wasn't compared. In the check's Ga₂O₃ on GaN, the insulator's conduction edge over the channel's valence edge is 0.38 eV below one group's measured value, and the barrier for holes is within 0.1 eV of one group's measured value. Nitrogen moves the valence edge, and this design may miss by another amount.", "quench_ps": 14.4, "partly_crystallised": false, "strongest_bragg_peak_of_the_cations": 0.217, "barriers_ev": {"electrons": 1.105, "holes": 0.176}, "r2scan_gap_at_one_k_point_ev": 0.835, "largest_force_left_ev_angstrom": 0.062, "structure_from_learned_potential": {"lattice_angstrom": [[9.567, 5.524, 0.0], [-9.567, 5.524, 0.0], [0.0, 0.0, 47.933]], "sites_fractional": [["Ga", 0.9991, 0.5017, 0.5859], ["Ga", 0.171, 0.8354, 0.583], ["Ga", 0.003, 0.007, 0.5868], ["Ga", 0.1696, 0.3448, 0.586], ["Ga", 0.3364, 0.6669, 0.5839], ["Ga", 0.3357, 0.1657, 0.5855], ["Ga", 0.4995, 0.4966, 0.5866], ["Ga", 0.6731, 0.8374, 0.5841], ["Ga", 0.5081, 0.0056, 0.5857], ["Ga", 0.6696, 0.3365, 0.5823], ["Ga", 0.8378, 0.6754, 0.5858], ["Ga", 0.8375, 0.1707, 0.5846], ["N", 0.1667, 0.6645, 0.5716], ["N", 0.3391, 0.0018, 0.5717], ["N", 0.1705, 0.1737, 0.5741], ["N", 0.3381, 0.5011, 0.5715], ["N", 0.5048, 0.8373, 0.5719], ["N", 0.4999, 0.3338, 0.572], ["N", 0.6664, 0.6644, 0.5725], ["N", 0.8374, 0.0045, 0.5717], ["N", 0.6707, 0.1686, 0.5712], ["N", 0.8361, 0.5073, 0.572], ["N", 0.0056, 0.8421, 0.5719], ["N", 0.0014, 0.3385, 0.5714], ["Ga", 0.1662, 0.6655, 0.5309], ["Ga", 0.3347, 0.0005, 0.531], ["Ga", 0.1669, 0.1676, 0.5321], ["Ga", 0.334, 0.4996, 0.531], ["Ga", 0.5007, 0.8341, 0.5311], ["Ga", 0.4995, 0.3339, 0.531], ["Ga", 0.6663, 0.6657, 0.5314], ["Ga", 0.8341, 0.0007, 0.531], ["Ga", 0.667, 0.1659, 0.5307], ["Ga", 0.8345, 0.5018, 0.5311], ["Ga", 0.0004, 0.8348, 0.5312], ["Ga", 0.0003, 0.3344, 0.531], ["N", 0.0, 0.5, 0.5178], ["N", 0.1667, 0.8333, 0.5178], ["N", 0.0, 0.0, 0.5178], ["N", 0.1667, 0.3333, 0.5178], ["N", 0.3333, 0.6667, 0.5178], ["N", 0.3333, 0.1667, 0.5178], ["N", 0.5, 0.5, 0.5178], ["N", 0.6667, 0.8333, 0.5178], ["N", 0.5, 0.0, 0.5178], ["N", 0.6667, 0.3333, 0.5178], ["N", 0.8333, 0.6667, 0.5178], ["N", 0.8333, 0.1667, 0.5178], ["Ga", 0.0, 0.5, 0.477], ["Ga", 0.1667, 0.8333, 0.477], ["Ga", 0.0, 0.0, 0.477], ["Ga", 0.1667, 0.3333, 0.477], ["Ga", 0.3333, 0.6667, 0.477], ["Ga", 0.3333, 0.1667, 0.477], ["Ga", 0.5, 0.5, 0.477], ["Ga", 0.6667, 0.8333, 0.477], ["Ga", 0.5, 0.0, 0.477], ["Ga", 0.6667, 0.3333, 0.477], ["Ga", 0.8333, 0.6667, 0.477], ["Ga", 0.8333, 0.1667, 0.477], ["N", 0.1667, 0.6667, 0.4636], ["N", 0.3333, 1.0, 0.4636], ["N", 0.1667, 0.1667, 0.4636], ["N", 0.3333, 0.5, 0.4636], ["N", 0.5, 0.8333, 0.4636], ["N", 0.5, 0.3333, 0.4636], ["N", 0.6667, 0.6667, 0.4636], ["N", 0.8333, 1.0, 0.4636], ["N", 0.6667, 0.1667, 0.4636], ["N", 0.8333, 0.5, 0.4636], ["N", 0.0, 0.8333, 0.4636], ["N", 1.0, 0.3333, 0.4636], ["Ga", 0.1667, 0.6667, 0.4228], ["Ga", 0.3333, 1.0, 0.4228], ["Ga", 0.1667, 0.1667, 0.4228], ["Ga", 0.3333, 0.5, 0.4228], ["Ga", 0.5, 0.8333, 0.4228], ["Ga", 0.5, 0.3333, 0.4228], ["Ga", 0.6667, 0.6667, 0.4228], ["Ga", 0.8333, 1.0, 0.4228], ["Ga", 0.6667, 0.1667, 0.4228], ["Ga", 0.8333, 0.5, 0.4228], ["Ga", 0.0, 0.8333, 0.4228], ["Ga", 1.0, 0.3333, 0.4228], ["N", 0.0, 0.5, 0.4094], ["N", 0.1667, 0.8333, 0.4094], ["N", 0.0, 0.0, 0.4094], ["N", 0.1667, 0.3333, 0.4094], ["N", 0.3333, 0.6667, 0.4094], ["N", 0.3333, 0.1667, 0.4094], ["N", 0.5, 0.5, 0.4094], ["N", 0.6667, 0.8333, 0.4094], ["N", 0.5, 0.0, 0.4094], ["N", 0.6667, 0.3333, 0.4094], ["N", 0.8333, 0.6667, 0.4094], ["N", 0.8333, 0.1667, 0.4094], ["Ga", 0.0, 0.5, 0.3686], ["Ga", 0.1667, 0.8333, 0.3686], ["Ga", 0.0, 0.0, 0.3686], ["Ga", 0.1667, 0.3333, 0.3686], ["Ga", 0.3333, 0.6667, 0.3686], ["Ga", 0.3333, 0.1667, 0.3686], ["Ga", 0.5, 0.5, 0.3686], ["Ga", 0.6667, 0.8333, 0.3686], ["Ga", 0.5, 0.0, 0.3686], ["Ga", 0.6667, 0.3333, 0.3686], ["Ga", 0.8333, 0.6667, 0.3686], ["Ga", 0.8333, 0.1667, 0.3686], ["N", 0.1667, 0.6667, 0.3553], ["N", 0.3333, 1.0, 0.3553], ["N", 0.1667, 0.1667, 0.3553], ["N", 0.3333, 0.5, 0.3553], ["N", 0.5, 0.8333, 0.3553], ["N", 0.5, 0.3333, 0.3553], ["N", 0.6667, 0.6667, 0.3553], ["N", 0.8333, 1.0, 0.3553], ["N", 0.6667, 0.1667, 0.3553], ["N", 0.8333, 0.5, 0.3553], ["N", 0.0, 0.8333, 0.3553], ["N", 1.0, 0.3333, 0.3553], ["H", 0.3333, 1.0, 0.334], ["H", 0.1667, 0.1667, 0.334], ["H", 0.3333, 0.5, 0.334], ["H", 0.5, 0.8333, 0.334], ["H", 0.6667, 0.6667, 0.334], ["H", 0.6667, 0.1667, 0.334], ["H", 0.8333, 0.5, 0.334], ["H", 0.0, 0.8333, 0.334], ["H", 1.0, 0.3333, 0.334], ["Ga", 0.0021, 0.4955, 0.9998], ["Ga", 0.1653, 0.8308, 0.9991], ["Ga", 0.9956, 0.9965, 0.9999], ["Ga", 0.1678, 0.3331, 0.9988], ["Ga", 0.332, 0.6656, 0.9996], ["Ga", 0.329, 0.165, 0.9994], ["Ga", 0.5015, 0.5017, 0.0007], ["Ga", 0.6669, 0.8343, 0.0002], ["Ga", 0.4953, 0.9979, 0.0018], ["Ga", 0.6647, 0.3333, 0.0005], ["Ga", 0.8366, 0.664, 0.0004], ["Ga", 0.8296, 0.1636, 0.0026], ["N", 0.1655, 0.6656, 0.0134], ["N", 0.3283, 0.9985, 0.0136], ["N", 0.1623, 0.1649, 0.0124], ["N", 0.3328, 0.4982, 0.013], ["N", 0.4987, 0.8311, 0.0141], ["N", 0.4971, 0.3324, 0.013], ["N", 0.6704, 0.6682, 0.0131], ["N", 0.8329, 0.9984, 0.0139], ["N", 0.6638, 0.1675, 0.0142], ["N", 0.834, 0.496, 0.0134], ["N", 0.0001, 0.8326, 0.0129], ["N", 0.0006, 0.3285, 0.0133], ["Ga", 0.1669, 0.6669, 0.054], ["Ga", 0.3323, 0.9996, 0.0542], ["Ga", 0.1662, 0.1668, 0.0538], ["Ga", 0.3332, 0.4999, 0.054], ["Ga", 0.4997, 0.8326, 0.0544], ["Ga", 0.4995, 0.3329, 0.0541], ["Ga", 0.6675, 0.6672, 0.0542], ["Ga", 0.8333, 0.9993, 0.0547], ["Ga", 0.666, 0.167, 0.0548], ["Ga", 0.8336, 0.4993, 0.0542], ["Ga", 0.0005, 0.8333, 0.0541], ["Ga", 0.0008, 0.3333, 0.0543], ["N", 0.0, 0.5, 0.0675], ["N", 0.1667, 0.8333, 0.0675], ["N", 0.0, 0.0, 0.0675], ["N", 0.1667, 0.3333, 0.0675], ["N", 0.3333, 0.6667, 0.0675], ["N", 0.3333, 0.1667, 0.0675], ["N", 0.5, 0.5, 0.0675], ["N", 0.6667, 0.8333, 0.0675], ["N", 0.5, 0.0, 0.0675], ["N", 0.6667, 0.3333, 0.0675], ["N", 0.8333, 0.6667, 0.0675], ["N", 0.8333, 0.1667, 0.0675], ["Ga", 0.0, 0.5, 0.1084], ["Ga", 0.1667, 0.8333, 0.1084], ["Ga", 0.0, 0.0, 0.1084], ["Ga", 0.1667, 0.3333, 0.1084], ["Ga", 0.3333, 0.6667, 0.1084], ["Ga", 0.3333, 0.1667, 0.1084], ["Ga", 0.5, 0.5, 0.1084], ["Ga", 0.6667, 0.8333, 0.1084], ["Ga", 0.5, 0.0, 0.1084], ["Ga", 0.6667, 0.3333, 0.1084], ["Ga", 0.8333, 0.6667, 0.1084], ["Ga", 0.8333, 0.1667, 0.1084], ["N", 0.1667, 0.6667, 0.1217], ["N", 0.3333, 1.0, 0.1217], ["N", 0.1667, 0.1667, 0.1217], ["N", 0.3333, 0.5, 0.1217], ["N", 0.5, 0.8333, 0.1217], ["N", 0.5, 0.3333, 0.1217], ["N", 0.6667, 0.6667, 0.1217], ["N", 0.8333, 1.0, 0.1217], ["N", 0.6667, 0.1667, 0.1217], ["N", 0.8333, 0.5, 0.1217], ["N", 0.0, 0.8333, 0.1217], ["N", 1.0, 0.3333, 0.1217], ["Ga", 0.1667, 0.6667, 0.1626], ["Ga", 0.3333, 1.0, 0.1626], ["Ga", 0.1667, 0.1667, 0.1626], ["Ga", 0.3333, 0.5, 0.1626], ["Ga", 0.5, 0.8333, 0.1626], ["Ga", 0.5, 0.3333, 0.1626], ["Ga", 0.6667, 0.6667, 0.1626], ["Ga", 0.8333, 1.0, 0.1626], ["Ga", 0.6667, 0.1667, 0.1626], ["Ga", 0.8333, 0.5, 0.1626], ["Ga", 0.0, 0.8333, 0.1626], ["Ga", 1.0, 0.3333, 0.1626], ["N", 0.0, 0.5, 0.1759], ["N", 0.1667, 0.8333, 0.1759], ["N", 0.0, 0.0, 0.1759], ["N", 0.1667, 0.3333, 0.1759], ["N", 0.3333, 0.6667, 0.1759], ["N", 0.3333, 0.1667, 0.1759], ["N", 0.5, 0.5, 0.1759], ["N", 0.6667, 0.8333, 0.1759], ["N", 0.5, 0.0, 0.1759], ["N", 0.6667, 0.3333, 0.1759], ["N", 0.8333, 0.6667, 0.1759], ["N", 0.8333, 0.1667, 0.1759], ["Ga", 0.0, 0.5, 0.2167], ["Ga", 0.1667, 0.8333, 0.2167], ["Ga", 0.0, 0.0, 0.2167], ["Ga", 0.1667, 0.3333, 0.2167], ["Ga", 0.3333, 0.6667, 0.2167], ["Ga", 0.3333, 0.1667, 0.2167], ["Ga", 0.5, 0.5, 0.2167], ["Ga", 0.6667, 0.8333, 0.2167], ["Ga", 0.5, 0.0, 0.2167], ["Ga", 0.6667, 0.3333, 0.2167], ["Ga", 0.8333, 0.6667, 0.2167], ["Ga", 0.8333, 0.1667, 0.2167], ["N", 0.1667, 0.6667, 0.2301], ["N", 0.3333, 1.0, 0.2301], ["N", 0.1667, 0.1667, 0.2301], ["N", 0.3333, 0.5, 0.2301], ["N", 0.5, 0.8333, 0.2301], ["N", 0.5, 0.3333, 0.2301], ["N", 0.6667, 0.6667, 0.2301], ["N", 0.8333, 1.0, 0.2301], ["N", 0.6667, 0.1667, 0.2301], ["N", 0.8333, 0.5, 0.2301], ["N", 0.0, 0.8333, 0.2301], ["N", 1.0, 0.3333, 0.2301], ["H", 0.3333, 1.0, 0.2514], ["H", 0.1667, 0.1667, 0.2514], ["H", 0.3333, 0.5, 0.2514], ["H", 0.5, 0.8333, 0.2514], ["H", 0.6667, 0.6667, 0.2514], ["H", 0.6667, 0.1667, 0.2514], ["H", 0.8333, 0.5, 0.2514], ["H", 0.0, 0.8333, 0.2514], ["H", 1.0, 0.3333, 0.2514], ["Ga", 0.1147, 0.4073, 0.7857], ["O", 0.2581, 0.745, 0.7735], ["N", 0.7319, 0.0551, 0.7942], ["Ga", 0.0191, 0.196, 0.6416], ["Ga", 0.2005, 0.3511, 0.6875], ["Be", 0.7037, 0.8622, 0.6745], ["O", 0.0139, 0.1153, 0.7609], ["N", 0.9745, 0.8026, 0.872], ["O", 0.4048, 0.052, 0.8038], ["N", 0.9973, 0.6091, 0.9061], ["O", 0.9856, 0.0619, 0.8497], ["O", 0.6906, 0.8193, 0.6225], ["Ga", 0.5695, 0.5935, 0.6934], ["Ga", 0.8369, 0.694, 0.7967], ["N", 0.6813, 0.5634, 0.908], ["Ga", 0.1446, 0.8402, 0.8588], ["Be", 0.358, 0.7038, 0.6898], ["O", 0.1785, 0.7607, 0.8273], ["Ga", 0.531, 0.9845, 0.7929], ["O", 0.8922, 0.8895, 0.7964], ["O", 0.8752, 0.7239, 0.6237], ["Ga", 0.8349, 0.1784, 0.6933], ["Ga", 0.8549, 0.6198, 0.8879], ["N", 0.7071, 0.389, 0.8724], ["Ga", 0.8628, 0.1487, 0.7647], ["Ga", 0.3344, 0.6657, 0.896], ["N", 0.7258, 0.5641, 0.6987], ["N", 0.3306, 0.6603, 0.9595], ["N", 0.3698, 0.2556, 0.7743], ["Ga", 0.8249, 0.9337, 0.9377], ["O", 0.2663, 0.3916, 0.8509], ["O", 0.2487, 0.2593, 0.6551], ["O", 0.2555, 0.5435, 0.6735], ["O", 0.5295, 0.5316, 0.9616], ["O", 0.3764, 0.7263, 0.722], ["Be", 0.333, 0.8179, 0.7433], ["Be", 0.3427, 0.0652, 0.8324], ["N", 0.1619, 0.8216, 0.9575], ["O", 0.1819, 0.3506, 0.9581], ["O", 0.147, 0.3756, 0.6236], ["O", 0.189, 0.5075, 0.9129], ["O", 0.2256, 0.2327, 0.7157], ["Be", 0.0154, 0.9957, 0.7773], ["Be", 0.4131, 0.3827, 0.6545], ["Ga", 0.8166, 0.3261, 0.6393], ["N", 0.3235, 0.9991, 0.8635], ["Ga", 0.3388, 0.1356, 0.89], ["Be", 0.1456, 0.7328, 0.7952], ["O", 0.2755, 0.1637, 0.8255], ["O", 0.1528, 0.9884, 0.7722], ["Ga", 0.341, 0.8337, 0.9467], ["Ga", 0.6979, 0.4108, 0.835], ["O", 0.7959, 0.1408, 0.9634], ["Ga", 0.0124, 0.4557, 0.8949], ["O", 0.6618, 0.3167, 0.6205], ["N", 0.5386, 0.2684, 0.722], ["O", 0.8477, 0.6411, 0.9615], ["N", 0.8619, 0.2829, 0.9072], ["O", 0.5885, 0.6745, 0.8142], ["Be", 0.8498, 0.8529, 0.6361], ["Ga", 0.6606, 0.3689, 0.6904], ["O", 0.5493, 0.5623, 0.8636], ["O", 0.2256, 0.8586, 0.7273], ["Be", 0.5181, 0.255, 0.6345], ["O", 0.856, 0.1955, 0.6233], ["Ga", 0.1445, 0.2161, 0.836], ["O", 0.4228, 0.3285, 0.8854], ["O", 0.7673, 0.1466, 0.7304], ["N", 0.6698, 0.5699, 0.7712], ["Ga", 0.3728, 0.2218, 0.7008], ["Be", 0.5694, 0.7895, 0.8278], ["O", 0.0019, 0.7055, 0.7815], ["Ga", 0.489, 0.1589, 0.9464], ["O", 0.2305, 0.5578, 0.8103], ["N", 0.0188, 0.4813, 0.9604], ["Ga", 0.943, 0.3273, 0.8318], ["O", 0.9811, 0.0183, 0.6256], ["O", 0.0571, 0.449, 0.8574], ["O", 0.5074, 0.9914, 0.6253], ["N", 0.1603, 0.0864, 0.9099], ["O", 0.3185, 0.6578, 0.8584], ["O", 0.552, 0.7244, 0.6722], ["Ga", 0.8337, 0.9984, 0.8199], ["N", 0.0488, 0.7381, 0.6762], ["Ga", 0.3412, 0.8231, 0.6363], ["Be", 0.6463, 0.0022, 0.958], ["Be", 0.2324, 0.5183, 0.6411], ["O", 0.9883, 0.9827, 0.9596], ["Ga", 0.082, 0.8257, 0.7503], ["Be", 0.5906, 0.6252, 0.8933], ["N", 0.0091, 0.2454, 0.6785], ["O", 0.5118, 0.3136, 0.6632], ["N", 0.3454, 0.6639, 0.6234], ["Be", 0.2218, 0.5068, 0.8444], ["Ga", 0.5661, 0.0288, 0.6647], ["O", 0.2166, 0.4138, 0.7566], ["O", 0.7742, 0.6045, 0.83], ["N", 0.7206, 0.2467, 0.674], ["N", 0.6613, 0.8581, 0.96], ["Ga", 0.2267, 0.8752, 0.6884], ["O", 0.8304, 0.8421, 0.6698], ["Ga", 0.5566, 0.3642, 0.7613], ["N", 0.4952, 0.1396, 0.9085], ["O", 0.8096, 0.3564, 0.8165], ["O", 0.1804, 0.8159, 0.6215], ["O", 0.6604, 0.276, 0.7701], ["Ga", 0.5997, 0.1473, 0.7396], ["O", 0.4815, 0.974, 0.7545], ["O", 0.6482, 0.3371, 0.96], ["Ga", 0.5063, 0.6818, 0.9475], ["O", 0.9231, 0.791, 0.7297], ["O", 0.9633, 0.5053, 0.6259], ["Ga", 0.0098, 0.6392, 0.944], ["Be", 0.2754, 0.1364, 0.6506], ["Be", 0.5622, 0.6339, 0.7837], ["O", 0.4485, 0.8131, 0.8142], ["O", 0.9333, 0.3459, 0.7704], ["Ga", 0.9712, 0.9637, 0.8831], ["Be", 0.4582, 0.9872, 0.8903], ["Be", 0.6108, 0.5743, 0.8331], ["Ga", 0.2259, 0.2367, 0.938], ["N", 0.4998, 0.0018, 0.9617], ["Be", 0.4049, 0.4221, 0.8638], ["N", 0.8106, 0.9423, 0.9005], ["Ga", 0.0106, 0.6887, 0.6395], ["Be", 0.5913, 0.4233, 0.8865], ["Be", 0.1847, 0.5032, 0.9468], ["O", 0.6933, 0.8962, 0.8464], ["Ga", 0.7386, 0.6487, 0.7366], ["N", 0.3156, 0.1534, 0.9593], ["O", 0.4603, 0.6698, 0.7699], ["Ga", 0.1496, 0.9766, 0.9434], ["O", 0.2819, 0.0619, 0.678], ["N", 0.3827, 0.8619, 0.6744], ["Be", 0.7051, 0.9599, 0.8772], ["O", 0.367, 0.8391, 0.9079], ["O", 0.4864, 0.4962, 0.6272], ["O", 0.4104, 0.432, 0.6873], ["Be", 0.3968, 0.2876, 0.808], ["O", 0.4937, 0.6647, 0.909], ["Be", 0.8004, 0.3262, 0.7847], ["Be", 0.4755, 0.6972, 0.7389], ["Be", 0.3094, 0.0869, 0.7829], ["Ga", 0.2153, 0.2513, 0.7536], ["Ga", 0.8968, 0.7415, 0.6897], ["Ga", 0.683, 0.2237, 0.8915], ["Ga", 0.5165, 0.6763, 0.6349], ["Be", 0.3043, 0.7329, 0.8319], ["O", 0.707, 0.9999, 0.6773], ["Ga", 0.6764, 0.5142, 0.9449], ["O", 0.615, 0.0324, 0.8801], ["N", 0.0304, 0.2504, 0.8118], ["O", 0.3667, 0.1582, 0.6234], ["O", 0.5302, 0.398, 0.8222], ["Be", 0.3482, 0.6832, 0.7881], ["O", 0.6075, 0.701, 0.7252], ["Ga", 0.8791, 0.3112, 0.9443]]}, "structure_after_r2scan": {"lattice_angstrom": [[9.567, 5.524, 0.0], [-9.567, 5.524, 0.0], [0.0, 0.0, 47.933]], "sites_fractional": [["Ga", 0.9979, 0.5003, 0.5865], ["Ga", 0.1701, 0.8344, 0.5834], ["Ga", 0.0025, 0.0065, 0.5872], ["Ga", 0.1691, 0.3452, 0.5865], ["Ga", 0.3355, 0.6663, 0.5844], ["Ga", 0.3352, 0.1647, 0.5858], ["Ga", 0.4983, 0.4958, 0.587], ["Ga", 0.673, 0.837, 0.5844], ["Ga", 0.508, 0.0047, 0.5864], ["Ga", 0.669, 0.3356, 0.5831], ["Ga", 0.837, 0.6745, 0.586], ["Ga", 0.8374, 0.17, 0.5853], ["N", 0.1655, 0.6634, 0.5717], ["N", 0.3388, 0.0008, 0.5719], ["N", 0.1703, 0.1737, 0.5742], ["N", 0.3376, 0.5009, 0.5716], ["N", 0.5045, 0.8368, 0.5721], ["N", 0.4997, 0.3333, 0.5722], ["N", 0.6658, 0.6636, 0.5725], ["N", 0.8372, 0.0042, 0.5718], ["N", 0.6705, 0.1681, 0.5716], ["N", 0.8352, 0.5062, 0.5722], ["N", 0.0052, 0.8416, 0.5721], ["N", 0.0009, 0.338, 0.5716], ["Ga", 0.166, 0.6652, 0.5311], ["Ga", 0.3347, 0.0003, 0.5312], ["Ga", 0.1668, 0.1677, 0.5323], ["Ga", 0.3339, 0.4997, 0.5312], ["Ga", 0.5008, 0.8342, 0.5314], ["Ga", 0.4995, 0.3339, 0.5313], ["Ga", 0.6661, 0.6654, 0.5316], ["Ga", 0.8341, 0.0008, 0.5312], ["Ga", 0.667, 0.1659, 0.5311], ["Ga", 0.8344, 0.5016, 0.5314], ["Ga", 0.0004, 0.8349, 0.5314], ["Ga", 0.0002, 0.3343, 0.5313], ["N", 0.0, 0.5, 0.5178], ["N", 0.1667, 0.8333, 0.5178], ["N", 0.0, 0.0, 0.5178], ["N", 0.1667, 0.3333, 0.5178], ["N", 0.3333, 0.6667, 0.5178], ["N", 0.3333, 0.1667, 0.5178], ["N", 0.5, 0.5, 0.5178], ["N", 0.6667, 0.8333, 0.5178], ["N", 0.5, 0.0, 0.5178], ["N", 0.6667, 0.3333, 0.5178], ["N", 0.8333, 0.6667, 0.5178], ["N", 0.8333, 0.1667, 0.5178], ["Ga", 0.0, 0.5, 0.477], ["Ga", 0.1667, 0.8333, 0.477], ["Ga", 0.0, 0.0, 0.477], ["Ga", 0.1667, 0.3333, 0.477], ["Ga", 0.3333, 0.6667, 0.477], ["Ga", 0.3333, 0.1667, 0.477], ["Ga", 0.5, 0.5, 0.477], ["Ga", 0.6667, 0.8333, 0.477], ["Ga", 0.5, 0.0, 0.477], ["Ga", 0.6667, 0.3333, 0.477], ["Ga", 0.8333, 0.6667, 0.477], ["Ga", 0.8333, 0.1667, 0.477], ["N", 0.1667, 0.6667, 0.4636], ["N", 0.3333, 1.0, 0.4636], ["N", 0.1667, 0.1667, 0.4636], ["N", 0.3333, 0.5, 0.4636], ["N", 0.5, 0.8333, 0.4636], ["N", 0.5, 0.3333, 0.4636], ["N", 0.6667, 0.6667, 0.4636], ["N", 0.8333, 1.0, 0.4636], ["N", 0.6667, 0.1667, 0.4636], ["N", 0.8333, 0.5, 0.4636], ["N", 0.0, 0.8333, 0.4636], ["N", 1.0, 0.3333, 0.4636], ["Ga", 0.1667, 0.6667, 0.4228], ["Ga", 0.3333, 1.0, 0.4228], ["Ga", 0.1667, 0.1667, 0.4228], ["Ga", 0.3333, 0.5, 0.4228], ["Ga", 0.5, 0.8333, 0.4228], ["Ga", 0.5, 0.3333, 0.4228], ["Ga", 0.6667, 0.6667, 0.4228], ["Ga", 0.8333, 1.0, 0.4228], ["Ga", 0.6667, 0.1667, 0.4228], ["Ga", 0.8333, 0.5, 0.4228], ["Ga", 0.0, 0.8333, 0.4228], ["Ga", 1.0, 0.3333, 0.4228], ["N", 0.0, 0.5, 0.4094], ["N", 0.1667, 0.8333, 0.4094], ["N", 0.0, 0.0, 0.4094], ["N", 0.1667, 0.3333, 0.4094], ["N", 0.3333, 0.6667, 0.4094], ["N", 0.3333, 0.1667, 0.4094], ["N", 0.5, 0.5, 0.4094], ["N", 0.6667, 0.8333, 0.4094], ["N", 0.5, 0.0, 0.4094], ["N", 0.6667, 0.3333, 0.4094], ["N", 0.8333, 0.6667, 0.4094], ["N", 0.8333, 0.1667, 0.4094], ["Ga", 0.0, 0.5, 0.3686], ["Ga", 0.1667, 0.8333, 0.3686], ["Ga", 0.0, 0.0, 0.3686], ["Ga", 0.1667, 0.3333, 0.3686], ["Ga", 0.3333, 0.6667, 0.3686], ["Ga", 0.3333, 0.1667, 0.3686], ["Ga", 0.5, 0.5, 0.3686], ["Ga", 0.6667, 0.8333, 0.3686], ["Ga", 0.5, 0.0, 0.3686], ["Ga", 0.6667, 0.3333, 0.3686], ["Ga", 0.8333, 0.6667, 0.3686], ["Ga", 0.8333, 0.1667, 0.3686], ["N", 0.1667, 0.6667, 0.3553], ["N", 0.3333, 1.0, 0.3553], ["N", 0.1667, 0.1667, 0.3553], ["N", 0.3333, 0.5, 0.3553], ["N", 0.5, 0.8333, 0.3553], ["N", 0.5, 0.3333, 0.3553], ["N", 0.6667, 0.6667, 0.3553], ["N", 0.8333, 1.0, 0.3553], ["N", 0.6667, 0.1667, 0.3553], ["N", 0.8333, 0.5, 0.3553], ["N", 0.0, 0.8333, 0.3553], ["N", 1.0, 0.3333, 0.3553], ["H", 0.3333, 1.0, 0.334], ["H", 0.1667, 0.1667, 0.334], ["H", 0.3333, 0.5, 0.334], ["H", 0.5, 0.8333, 0.334], ["H", 0.6667, 0.6667, 0.334], ["H", 0.6667, 0.1667, 0.334], ["H", 0.8333, 0.5, 0.334], ["H", 0.0, 0.8333, 0.334], ["H", 1.0, 0.3333, 0.334], ["Ga", 0.0013, 0.4948, 0.9993], ["Ga", 0.1642, 0.8301, 0.9986], ["Ga", 0.9941, 0.9952, 0.9996], ["Ga", 0.1671, 0.3322, 0.9982], ["Ga", 0.3306, 0.6645, 0.9992], ["Ga", 0.3276, 0.1646, 0.9989], ["Ga", 0.5007, 0.5013, 0.0002], ["Ga", 0.6653, 0.8335, 0.9998], ["Ga", 0.4942, 0.9971, 0.0014], ["Ga", 0.6636, 0.3327, 1.0], ["Ga", 0.836, 0.6631, 0.9999], ["Ga", 0.8287, 0.1631, 0.0022], ["N", 0.1645, 0.6651, 0.0132], ["N", 0.3274, 0.9983, 0.0135], ["N", 0.161, 0.1641, 0.0123], ["N", 0.332, 0.4975, 0.0128], ["N", 0.4976, 0.8303, 0.0141], ["N", 0.4963, 0.3321, 0.0129], ["N", 0.67, 0.6678, 0.013], ["N", 0.8316, 0.9978, 0.0138], ["N", 0.663, 0.167, 0.0141], ["N", 0.8331, 0.4951, 0.0133], ["N", 0.9992, 0.8317, 0.0129], ["N", 0.0001, 0.3279, 0.0131], ["Ga", 0.1667, 0.667, 0.0537], ["Ga", 0.332, 0.9996, 0.054], ["Ga", 0.166, 0.1668, 0.0535], ["Ga", 0.3329, 0.4998, 0.0537], ["Ga", 0.4995, 0.8325, 0.0542], ["Ga", 0.4993, 0.333, 0.0538], ["Ga", 0.6675, 0.6672, 0.0539], ["Ga", 0.8332, 0.9993, 0.0544], ["Ga", 0.6658, 0.1671, 0.0545], ["Ga", 0.8335, 0.4992, 0.0539], ["Ga", 0.0004, 0.8331, 0.0538], ["Ga", 0.0009, 0.3331, 0.054], ["N", 0.0, 0.5, 0.0675], ["N", 0.1667, 0.8333, 0.0675], ["N", 0.0, 0.0, 0.0675], ["N", 0.1667, 0.3333, 0.0675], ["N", 0.3333, 0.6667, 0.0675], ["N", 0.3333, 0.1667, 0.0675], ["N", 0.5, 0.5, 0.0675], ["N", 0.6667, 0.8333, 0.0675], ["N", 0.5, 0.0, 0.0675], ["N", 0.6667, 0.3333, 0.0675], ["N", 0.8333, 0.6667, 0.0675], ["N", 0.8333, 0.1667, 0.0675], ["Ga", 0.0, 0.5, 0.1084], ["Ga", 0.1667, 0.8333, 0.1084], ["Ga", 0.0, 0.0, 0.1084], ["Ga", 0.1667, 0.3333, 0.1084], ["Ga", 0.3333, 0.6667, 0.1084], ["Ga", 0.3333, 0.1667, 0.1084], ["Ga", 0.5, 0.5, 0.1084], ["Ga", 0.6667, 0.8333, 0.1084], ["Ga", 0.5, 0.0, 0.1084], ["Ga", 0.6667, 0.3333, 0.1084], ["Ga", 0.8333, 0.6667, 0.1084], ["Ga", 0.8333, 0.1667, 0.1084], ["N", 0.1667, 0.6667, 0.1217], ["N", 0.3333, 1.0, 0.1217], ["N", 0.1667, 0.1667, 0.1217], ["N", 0.3333, 0.5, 0.1217], ["N", 0.5, 0.8333, 0.1217], ["N", 0.5, 0.3333, 0.1217], ["N", 0.6667, 0.6667, 0.1217], ["N", 0.8333, 1.0, 0.1217], ["N", 0.6667, 0.1667, 0.1217], ["N", 0.8333, 0.5, 0.1217], ["N", 0.0, 0.8333, 0.1217], ["N", 1.0, 0.3333, 0.1217], ["Ga", 0.1667, 0.6667, 0.1626], ["Ga", 0.3333, 1.0, 0.1626], ["Ga", 0.1667, 0.1667, 0.1626], ["Ga", 0.3333, 0.5, 0.1626], ["Ga", 0.5, 0.8333, 0.1626], ["Ga", 0.5, 0.3333, 0.1626], ["Ga", 0.6667, 0.6667, 0.1626], ["Ga", 0.8333, 1.0, 0.1626], ["Ga", 0.6667, 0.1667, 0.1626], ["Ga", 0.8333, 0.5, 0.1626], ["Ga", 0.0, 0.8333, 0.1626], ["Ga", 1.0, 0.3333, 0.1626], ["N", 0.0, 0.5, 0.1759], ["N", 0.1667, 0.8333, 0.1759], ["N", 0.0, 0.0, 0.1759], ["N", 0.1667, 0.3333, 0.1759], ["N", 0.3333, 0.6667, 0.1759], ["N", 0.3333, 0.1667, 0.1759], ["N", 0.5, 0.5, 0.1759], ["N", 0.6667, 0.8333, 0.1759], ["N", 0.5, 0.0, 0.1759], ["N", 0.6667, 0.3333, 0.1759], ["N", 0.8333, 0.6667, 0.1759], ["N", 0.8333, 0.1667, 0.1759], ["Ga", 0.0, 0.5, 0.2167], ["Ga", 0.1667, 0.8333, 0.2167], ["Ga", 0.0, 0.0, 0.2167], ["Ga", 0.1667, 0.3333, 0.2167], ["Ga", 0.3333, 0.6667, 0.2167], ["Ga", 0.3333, 0.1667, 0.2167], ["Ga", 0.5, 0.5, 0.2167], ["Ga", 0.6667, 0.8333, 0.2167], ["Ga", 0.5, 0.0, 0.2167], ["Ga", 0.6667, 0.3333, 0.2167], ["Ga", 0.8333, 0.6667, 0.2167], ["Ga", 0.8333, 0.1667, 0.2167], ["N", 0.1667, 0.6667, 0.2301], ["N", 0.3333, 1.0, 0.2301], ["N", 0.1667, 0.1667, 0.2301], ["N", 0.3333, 0.5, 0.2301], ["N", 0.5, 0.8333, 0.2301], ["N", 0.5, 0.3333, 0.2301], ["N", 0.6667, 0.6667, 0.2301], ["N", 0.8333, 1.0, 0.2301], ["N", 0.6667, 0.1667, 0.2301], ["N", 0.8333, 0.5, 0.2301], ["N", 0.0, 0.8333, 0.2301], ["N", 1.0, 0.3333, 0.2301], ["H", 0.3333, 1.0, 0.2514], ["H", 0.1667, 0.1667, 0.2514], ["H", 0.3333, 0.5, 0.2514], ["H", 0.5, 0.8333, 0.2514], ["H", 0.6667, 0.6667, 0.2514], ["H", 0.6667, 0.1667, 0.2514], ["H", 0.8333, 0.5, 0.2514], ["H", 0.0, 0.8333, 0.2514], ["H", 1.0, 0.3333, 0.2514], ["Ga", 0.1193, 0.4167, 0.7838], ["O", 0.2526, 0.7448, 0.7735], ["N", 0.7304, 0.053, 0.7964], ["Ga", 0.0277, 0.1987, 0.6429], ["Ga", 0.1972, 0.3534, 0.6896], ["Be", 0.7044, 0.8606, 0.6752], ["O", 0.0088, 0.1082, 0.7611], ["N", 0.9692, 0.8041, 0.8709], ["O", 0.4015, 0.052, 0.8042], ["N", 0.9976, 0.6102, 0.9048], ["O", 0.9731, 0.0629, 0.8489], ["O", 0.6912, 0.8181, 0.6225], ["Ga", 0.5641, 0.59, 0.6933], ["Ga", 0.8297, 0.686, 0.797], ["N", 0.6806, 0.5651, 0.9078], ["Ga", 0.1395, 0.8373, 0.8589], ["Be", 0.3482, 0.7024, 0.6906], ["O", 0.1714, 0.7559, 0.8274], ["Ga", 0.5301, 0.9861, 0.794], ["O", 0.8838, 0.8809, 0.7968], ["O", 0.8746, 0.7228, 0.6238], ["Ga", 0.8329, 0.1759, 0.6948], ["Ga", 0.8538, 0.6237, 0.8874], ["N", 0.6947, 0.3815, 0.8726], ["Ga", 0.8657, 0.1525, 0.7676], ["Ga", 0.3273, 0.6611, 0.8957], ["N", 0.7196, 0.5599, 0.6989], ["N", 0.328, 0.6585, 0.9592], ["N", 0.3605, 0.2498, 0.7744], ["Ga", 0.8226, 0.9315, 0.9375], ["O", 0.2583, 0.3846, 0.8512], ["O", 0.2394, 0.2524, 0.6546], ["O", 0.2512, 0.5467, 0.6743], ["O", 0.529, 0.532, 0.9615], ["O", 0.3721, 0.7277, 0.7225], ["Be", 0.3307, 0.8204, 0.7438], ["Be", 0.337, 0.0619, 0.8325], ["N", 0.1597, 0.8204, 0.9572], ["O", 0.1828, 0.3499, 0.9579], ["O", 0.1481, 0.3793, 0.6238], ["O", 0.1834, 0.5028, 0.9127], ["O", 0.2205, 0.2273, 0.7157], ["Be", 0.0083, 0.9885, 0.7779], ["Be", 0.4051, 0.3781, 0.655], ["Ga", 0.8146, 0.3209, 0.6403], ["N", 0.3197, 0.9951, 0.8636], ["Ga", 0.3332, 0.1304, 0.8901], ["Be", 0.1385, 0.7282, 0.7955], ["O", 0.2682, 0.159, 0.826], ["O", 0.1453, 0.9795, 0.7733], ["Ga", 0.3383, 0.8323, 0.9463], ["Ga", 0.6939, 0.4058, 0.8351], ["O", 0.793, 0.1406, 0.9633], ["Ga", 0.0062, 0.4517, 0.894], ["O", 0.6595, 0.3135, 0.6213], ["N", 0.5326, 0.2635, 0.7223], ["O", 0.8465, 0.6379, 0.9613], ["N", 0.8557, 0.28, 0.9069], ["O", 0.5676, 0.6587, 0.8152], ["Be", 0.8509, 0.8529, 0.6366], ["Ga", 0.6536, 0.3642, 0.691], ["O", 0.5422, 0.5446, 0.8645], ["O", 0.2232, 0.8613, 0.7276], ["Be", 0.5153, 0.2517, 0.6353], ["O", 0.8585, 0.1954, 0.6237], ["Ga", 0.136, 0.2127, 0.8345], ["O", 0.4102, 0.3253, 0.889], ["O", 0.768, 0.1477, 0.7318], ["N", 0.662, 0.5672, 0.7715], ["Ga", 0.3662, 0.2125, 0.7016], ["Be", 0.5531, 0.7763, 0.829], ["O", 0.9936, 0.6956, 0.7815], ["Ga", 0.4852, 0.1566, 0.9461], ["O", 0.2309, 0.5606, 0.8099], ["N", 0.0174, 0.4801, 0.9601], ["Ga", 0.9407, 0.3249, 0.8296], ["O", 0.9816, 0.0174, 0.6259], ["O", 0.051, 0.4417, 0.8567], ["O", 0.5076, 0.9896, 0.6258], ["N", 0.1535, 0.0816, 0.9097], ["O", 0.3151, 0.6527, 0.858], ["O", 0.5548, 0.7241, 0.6719], ["Ga", 0.8182, 0.9802, 0.821], ["N", 0.0454, 0.7332, 0.6766], ["Ga", 0.3407, 0.8231, 0.6368], ["Be", 0.6447, 0.0017, 0.9575], ["Be", 0.2315, 0.5203, 0.6419], ["O", 0.9838, 0.9774, 0.9599], ["Ga", 0.0767, 0.8189, 0.7508], ["Be", 0.5867, 0.6227, 0.8932], ["N", 0.0072, 0.2512, 0.679], ["O", 0.5042, 0.309, 0.6637], ["N", 0.346, 0.6643, 0.6237], ["Be", 0.2161, 0.501, 0.8442], ["Ga", 0.5647, 0.0266, 0.6659], ["O", 0.2105, 0.411, 0.7536], ["O", 0.7646, 0.5996, 0.8303], ["N", 0.7159, 0.2421, 0.6748], ["N", 0.6583, 0.8568, 0.9598], ["Ga", 0.2225, 0.8724, 0.6888], ["O", 0.8316, 0.8414, 0.67], ["Ga", 0.5489, 0.3612, 0.762], ["N", 0.4881, 0.1323, 0.9086], ["O", 0.8145, 0.3679, 0.8154], ["O", 0.1785, 0.8131, 0.6217], ["O", 0.661, 0.2815, 0.77], ["Ga", 0.6003, 0.1483, 0.7405], ["O", 0.4802, 0.9747, 0.7554], ["O", 0.6447, 0.3355, 0.96], ["Ga", 0.5034, 0.6801, 0.9469], ["O", 0.918, 0.785, 0.73], ["O", 0.9594, 0.5026, 0.6261], ["Ga", 0.0089, 0.6374, 0.9429], ["Be", 0.27, 0.1318, 0.6505], ["Be", 0.553, 0.6282, 0.7841], ["O", 0.4428, 0.8117, 0.8143], ["O", 0.9339, 0.3523, 0.7696], ["Ga", 0.966, 0.9637, 0.8824], ["Be", 0.4514, 0.9818, 0.8898], ["Be", 0.5982, 0.5605, 0.8329], ["Ga", 0.2285, 0.2395, 0.9362], ["N", 0.4977, 1.0, 0.9617], ["Be", 0.3907, 0.4131, 0.8662], ["N", 0.806, 0.9402, 0.9006], ["Ga", 0.0085, 0.6861, 0.6399], ["Be", 0.5832, 0.4257, 0.8857], ["Be", 0.1819, 0.5003, 0.9463], ["O", 0.679, 0.8785, 0.8477], ["Ga", 0.7318, 0.6457, 0.737], ["N", 0.3126, 0.153, 0.959], ["O", 0.4573, 0.6714, 0.77], ["Ga", 0.1467, 0.976, 0.9431], ["O", 0.2754, 0.057, 0.6779], ["N", 0.3798, 0.8604, 0.6748], ["Be", 0.6959, 0.952, 0.8776], ["O", 0.3615, 0.8346, 0.9078], ["O", 0.4814, 0.493, 0.6273], ["O", 0.4025, 0.4314, 0.6867], ["Be", 0.3896, 0.2803, 0.8083], ["O", 0.4889, 0.662, 0.9085], ["Be", 0.8052, 0.3434, 0.7834], ["Be", 0.4721, 0.6979, 0.7389], ["Be", 0.3029, 0.0806, 0.7829], ["Ga", 0.2067, 0.2455, 0.7539], ["Ga", 0.8928, 0.7364, 0.6903], ["Ga", 0.6757, 0.2193, 0.8912], ["Ga", 0.5169, 0.6757, 0.6351], ["Be", 0.2952, 0.725, 0.8314], ["O", 0.7058, 0.9974, 0.6786], ["Ga", 0.6749, 0.5129, 0.9443], ["O", 0.6087, 0.0269, 0.8799], ["N", 0.0363, 0.2588, 0.8091], ["O", 0.3645, 0.1557, 0.6236], ["O", 0.5261, 0.3892, 0.8214], ["Be", 0.3478, 0.6883, 0.7883], ["O", 0.6009, 0.6972, 0.725], ["Ga", 0.8762, 0.3109, 0.9437]]}, "definitions": "The barrier for holes is the channel's valence edge less the insulator's, and that for electrons is the insulator's conduction edge less the channel's. By our own rule, the glass's valence edge passes over one filled level for every 20 anions, which in oxides usually puts it 0.2 to 0.7 eV under the highest, and with nitrogen can put it further. Its conduction edge passes over up to as many empty levels that are spread over fewer than ten atoms.", "run_times": ["r²SCAN and HSE06 on the channel's crystal (4 atoms): 11 s on 16 vCPUs (Intel Xeon).", "melt, quench and vibrations of the glass with PET-MAD, 6 runs (139 atoms): 2,991 to 3,067 s each on 4 vCPUs (AMD EPYC).", "r²SCAN relaxation of the glass in the DFT code, 6 runs (139 atoms): 211 to 377 s each on 16 vCPUs (AMD EPYC, Intel Xeon).", "levels of the glass in the DFT code, once with HSE06 and twice with dielectric-dependent PBE0, 6 runs (139 atoms): 405 to 695 s each on 16 vCPUs (AMD EPYC, Intel Xeon).", "melt and quench of the insulator on the channel with PET-MAD, 10 runs (325 atoms): 793 to 2,318 s each on 16 vCPUs (AMD EPYC, Intel Xeon).", "r²SCAN relaxation of the stack in the DFT code, 10 runs (415 atoms): 409 to 897 s each on 16 vCPUs (AMD EPYC, Intel Xeon)."]}